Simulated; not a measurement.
{"formula": "CaZr2IrO8", "space_group": "Cmmm", "property": "effective masses", "method": {"name": "r²SCAN without spin–orbit coupling or phonons, as the bare bands' conductivity masses, averaged over each edge's carriers at 300 K", "program": "The DFT code and BoltzTraP2 26.3.1"}, "notes": ["A carrier's mass is the harmonic mean over directions.", "The distance to the next band is the least at one k-point, among the states within 0.1 eV of the edge.", "Spin–orbit coupling on its heavy atoms can change the masses markedly.", "The moments are held in their order, which a real crystal may have lost at 300 K. Another order, even of nearly the same energy, can halve or double a heavy mass.", "The remaining notes are on the crystal's structure and ground state.", "The magnetic orders were compared without spin–orbit coupling, which is strong on Ir, and can change which is lowest.", "r²SCAN can choose the wrong magnetic order, or give one to a crystal that really has none."], "caution": "Some of these results are doubtful; see the notes after them.", "structure": {"cell": {"a": 6.794, "b": 6.878, "c": 6.548}, "sites": [["Ca", "2a", 0, 0, 0], ["Zr", "4l", 0, 0.5, 0.2457], ["Ir", "2d", 0, 0, 0.5], ["O", "4i", 0, 0.3191, 0], ["O", "4j", 0, 0.2862, 0.5], ["O", "8o", 0.1967, 0, 0.2919]], "relaxed_in": "r²SCAN", "starting_structure": "a calculated one from the Alexandria database"}, "values": {"electron_mass_mₑ": 3.4, "electron_masses_by_direction_mₑ": {"along a": 1.2, "along b": 25, "along c": 37}, "electron_density_of_states_mass_mₑ": 8.2, "effective_density_of_conduction_states_at_300_K_per_cm3": 5.8e+20, "distance_to_the_next_conduction_band_of_its_spin_eV": 0.19, "hole_mass_mₑ": 1.4, "hole_masses_by_direction_mₑ": {"along a": 0.91, "along b": 1.0, "along c": 27}, "hole_density_of_states_mass_mₑ": 4.0, "effective_density_of_valence_states_at_300_K_per_cm3": 2e+20, "distance_to_the_next_valence_band_of_its_spin_eV": 0.09}, "ground_state": {"method": "r²SCAN", "program": "dft", "energy_above_hull_meV_per_atom": 94, "magnetic_order": "antiferromagnetic"}, "notes_on_the_results": {"notes": ["The gap of these bands, 0.63 eV, is well under HSE06's, 1.71, so their edges may be other states than the real ones, or have other shapes.", "The magnetic cell is twice as large as the crystal's primitive cell. That folds the bands, so the next band can be the same one, brought from another wavevector.", "The remaining notes are on the crystal's structure and ground state.", "Without a U, the gap in r²SCAN of a compound with moments on an open d shell can be several times too narrow."], "on_the_method": {"known_error": "We have no test on magnets or on bands as narrow as its electrons', whose masses depend strongly on the functional, and whose real carriers often hop as small polarons."}}, "run_times": {"this_property": ["r²SCAN single point with band energies, 6 runs (24 atoms, 128 k-points, spin-polarised): from 12 s (bands at 2 k-points) to 87 s (bands at 320 k-points) on 16 vCPUs (AMD EPYC), summing to 4.8 min.", "BoltzTraP2, band interpolation and Boltzmann transport (24 atoms, 12 bands, 517 irreducible k-points): 7 s on 4 vCPUs (AMD EPYC).", "Together these used 77 vCPU-minutes."]}}